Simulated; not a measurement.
{"formula": "Sr2Zr7O16", "space_group": "R-3", "property": "point defect", "of": {"defect": "Sr vacancy"}, "method": {"name": "r²SCAN supercell at one k-point, searched from several starting structures in PBEsol, corrected for its size, and set against HSE06's band edges", "program": "VASP 6.6.1, with our DFT code for the band edges and the permittivity, and pydefect 0.10.1 for the correction"}, "notes": ["Charges from +2 to −2 were calculated, in a supercell of 75 atoms whose images lie 9.7 Å apart. There, at one mean-value k-point, away from Γ, VASP relaxed 40 defect structures with PBEsol, and then, with r²SCAN, the best at each charge that the defect held. A relaxation stops, often at its first step in the second functional, once it is predicted to gain under 4 meV more in the first or 8 meV in the second, and that gain is counted. One that runs out of steps may have up to 50 meV left. The size correction (after Kumagai and Oba) uses a static permittivity of 20 to 22 by axis.", "At a charge of 0 or above, the vacancy's holes can bond the anions around it in many ways. So further starting structures brought those anions together, or moved one towards the empty site. The most promising new structures, if any, were also relaxed in r²SCAN, and count where it finds them clearly lower. A still lower one isn't ruled out.", "The remaining notes are on the crystal's structure and ground state.", "The gap in r²SCAN is typically 20 to 30% too narrow, by our tests."], "caution": "Some of these results are doubtful; see the notes after them.", "structure": {"cell": {"a": 6.417, "c": 26.833}, "sites": [["Sr", "6c", 0, 0, 0.3335], ["Zr", "3a", 0, 0, 0], ["Zr", "18f", 0.0015, 0.3715, 0.885], ["O", "6c", 0, 0, 0.2367], ["O", "6c", 0, 0, 0.4283], ["O", "18f", 0.0057, 0.2802, 0.9577], ["O", "18f", 0.0135, 0.2898, 0.1367]], "relaxed_in": "r²SCAN", "starting_structure": "a calculated one from the Materials Project"}, "values": {"host_band_gap_eV": 5.67, "stable_charges": [1, -2], "further_charges_may_be_stable": true, "transition_levels": [{"charges": "+1/-2", "above_valence_band_eV": 1.28, "below_conduction_band_eV": 4.39}], "formation_energy_with_fermi_level_at_valence_band_top_eV": {"+1": 2.44, "0": 3.78, "-2": 6.27}, "formation_energy_with_fermi_level_in_mid_gap_eV": 0.6, "growth_for_these_energies": {"favours_the_defect": "most", "chemical_potentials_from_elements_at_0_K_eV": {"Sr": -5.7}, "in_equilibrium_with": ["O₂ gas at 1000 K and 1 bar", "solid ZrO₂ from the Materials Project"]}, "opposite_growth": {"chemical_potentials_from_elements_at_0_K_eV": {"Sr": -1.27}, "in_equilibrium_with": ["solid SrZrO₃ from the Materials Project", "solid ZrO (structure by analogy)"], "adds_to_formation_energy_eV": 4.44}, "unpaired_electrons": {"+1": 1, "-2": 0}, "capture_of_a_carrier": {"charge_before": 1, "captures": "electron", "zero_phonon_line_eV": 4.33, "relaxation_energy_eV": 1.5, "mean_phonon_energy_meV": 74, "huang_rhys_factor": 20.3, "classical_barrier_to_nonradiative_capture_eV": 1.33, "emission_peak_if_radiative_eV": 2.83, "emission_width_at_300_K_eV": 0.83}}, "ground_state": {"method": "r²SCAN", "program": "our DFT code", "energy_above_hull_meV_per_atom": 0, "magnetic_order": "none"}, "notes_on_the_results": {"notes": ["Aligned by the mean electrostatic potential, HSE06's valence-band top lies 0.72 eV below r²SCAN's, and its conduction-band bottom 0.38 eV above r²SCAN's, whose gap is 4.57 eV with the supercell's settings. Unless it is said below, a deep level stays put while those edges move, so its depth changes by that edge's shift.", "The level (+1/−2) takes more than one electron at once, but there the charge 0 lies 0.06 eV higher and −1 lies 0.10 eV higher with its hole self-trapped (and its self-interaction taken out), so near that a negative U isn't shown.", "At a charge of −2, its 8 nearest O (at first 2.54 to 2.62 Å away) move by up to 0.2 Å outwards. At a charge of +1, with one unpaired electron and 91% of the atoms' spin on two O, one O atom nearby moves 1.8 Å, and then has 1 O at 1.36 Å.", "At a charge of +1 the defect can capture an electron from the conduction-band bottom, which frees 4.33 eV. The atoms then move, by 2.9 amu^½ Å in mass-weighted distance, and give 1.50 eV to phonons, so the emission peaks at 2.83 eV. Of that relaxation, 0.33 eV is the correction for the cell's size, mostly for the ions' polarisation beyond it. The motion and its forces are only those within the cell. By the forces that set off that motion, the phonons' mean energy is 74 meV, and so the Huang–Rhys factor is 20. That makes the band 0.79 eV wide at half its height in the cold, and 0.83 eV at 300 K. The two states' parabolas cross 1.3 eV up, which is the classical barrier to capture without light. Any error in HSE06's gap passes into these energies. This capture is at the level (+1/0), 1.34 eV above the valence-band top and 4.33 eV below the conduction-band bottom. That isn't among the levels above, since the state at a charge of 0 misses being stable by 0.06 eV where it comes nearest. In that state, one O atom nearby moves 1.8 Å, and then has 1 O at 1.51 Å. Stiff modes rule the phonons' mean energy, so the Huang–Rhys factor is a lower bound. The electron is taken from its band's edge, though by this method it first traps itself in this crystal, by perhaps 0.76 eV, which would lower the zero-phonon line by as much. In our tests in GaN, this method's emission peaks were 0.15 to 0.9 eV too low.", "These further numbers aren't settled. A state at a charge of +2 isn't counted, since this method can't put a further, loosely held hole on the same footing as the trapped first one. If it is counted, then by r²SCAN's own states, at +2, +1, 0, −1 and −2, without the trapped one, (+2/+1) lies 0.70 eV above the valence-band top.", "With the Fermi level at the valence-band top, Zr on Sr's site and a distant vacancy of Zr together cost 2.3 eV less, so there this vacancy may turn into such a pair.", "With the Fermi level at the valence-band top, the formation energy is 5.09 eV at a charge of −1. By these runs that charge is never stable.", "O₂ is taken as no richer than at 1000 K and 1 bar, and all else is at 0 K. With the Fermi level less than 2.53 eV below the conduction-band bottom its energy is below zero, so it would form until it had pushed the Fermi level back.", "Only the nearest neighbours are listed, so longer bonds may be left out. HSE06 often makes so wide a gap too narrow, by a few tenths of an eV or, in the widest, by over 2 eV, so levels may lie further from one edge or both than is given, and one just inside the true gap may be missed. The edges' error also passes into the formation energies of charged states, and of those with a shallow or localised carrier."], "on_the_method": {"known_error": "This sort of defect wasn't checked systematically, but donors' levels deeper than 0.1 eV were 0.4 eV from measured ones on average, and anion vacancies' 0.6 eV; formation energies were 0.5 eV off for Schottky and Frenkel pairs, nearly all in halides, and a like calculation of neutral oxygen vacancies was 0.8 eV off."}}, "run_times": {"this_property": ["Our DFT code, r²SCAN single point (25 atoms, 32 k-points): 5 s on 4 vCPUs (AMD EPYC 9R45).", "Our DFT code, HSE06 single point with band energies (25 atoms, 25 k-points, bands at 3 k-points): 96 s on 16 vCPUs (AMD EPYC).", "Our DFT code, r²SCAN single point with band energies (25 atoms, 81 k-points, bands at 4 k-points): 15 s on 4 vCPUs (Intel Xeon 6975P-C).", "Our DFT code, r²SCAN DFPT Γ-point phonons, permittivity and Born charges with their ground state (25 atoms, 32 k-points, further k-points of its own for the field's response): 51 s on 16 vCPUs (AMD EPYC).", "pydefect, finite-size charge corrections, 46 runs: 2 to 4 s each on 4 vCPUs (AMD EPYC), summing to 1.7 min.", "Its runs, timed or not, include those on the perfect crystal, and any on an element, but not those behind its hull of competing phases."]}}